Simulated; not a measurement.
{"formula": "Mg3Al2Si3O12", "space_group": "Ia-3d", "property": "point defect", "of": {"defect": "Sc on Mg's site"}, "method": {"name": "HSE06 supercell at one k-point, with the atoms held where r²SCAN left them after a search in PBEsol, and corrected for its size", "program": "VASP 6.6.1, with our DFT code for the band gap and the permittivities, and pydefect 0.10.1 for the correction"}, "notes": ["Charges from +1 to −1 were calculated, in a supercell of 80 atoms whose images lie 9.9 Å apart. There, at one mean-value k-point, away from Γ, VASP relaxed twelve defect structures with PBEsol, and then, with r²SCAN, the best at each charge that the defect held. A relaxation stops, often at its first step in the second functional, once it is predicted to gain under 4 meV more in the first or 8 meV in the second, and that gain is counted. One that runs out of steps may have up to 50 meV left. The size correction (after Kumagai and Oba) uses a static permittivity of 13.1.", "Only the nearest neighbours are listed, so longer bonds may be left out.", "The remaining notes are on the crystal's structure and ground state.", "The gap in r²SCAN is typically 20 to 30% too narrow, by our tests."], "caution": "Some of these results are doubtful; see the notes after them.", "values": {"host_band_gap_eV": 7.05, "stable_charges": [1, 0], "transition_levels": [{"charges": "+1/0", "above_valence_band_eV": 5.81, "below_conduction_band_eV": 1.24}]}, "structure": {"cell": {"a": 11.449}, "sites": [["Mg", "24c", 0.125, 0, 0.25], ["Al", "16a", 0, 0, 0], ["Si", "24d", 0.375, 0, 0.25], ["O", "96h", 0.033, 0.5506, 0.3467]], "relaxed_in": "r²SCAN", "starting_structure": "a measured one from the Crystallography Open Database"}, "ground_state": {"method": "r²SCAN", "program": "our DFT code", "energy_above_hull_meV_per_atom": 17, "magnetic_order": "none"}, "notes_on_the_results": {"notes": ["VASP then ran HSE06 on three of the defect's structures and on the perfect cell, with the atoms held. Those are the states that were stable in r²SCAN or might become so, with any other spin that lay lowest in PBEsol but that neither of the two could hold, and the hybrid hasn't tested any other charge. The valence-band top is the perfect cell's highest level, moved by r²SCAN's step from its k-point to the true top, and the gap of 7.1 eV is HSE06's by our DFT code.", "As the Fermi level rises through the gap, the defect's charge goes from +1 to 0. (+1/0) lies 5.81 eV above the valence-band top and 1.24 eV below the conduction-band bottom. No negative state was found to be stable in the gap (though the crossing (0/−1) lies only 0.39 eV inside the conduction band).", "Counting from the valence-band top, the study from r²SCAN's energies, in the same gap, has (+1/0) at 5.94 eV.", "At a charge of +1, it has 8 O at 2.18 to 2.29 Å, where Mg had 8 O at 2.20 to 2.34 Å. At a charge of 0, with one unpaired electron and 97% of the atoms' spin on one Sc, it has 8 O at 2.28 to 2.36 Å, where Mg had 8 O at 2.20 to 2.34 Å.", "Where Sc has a partly filled d or f shell, its levels are less sure, since its structures and spins come from semilocal functionals, and a hybrid too can misplace such a shell. At a charge of −1 the extra electrons spread widely from each of the search's usual starting structures that settled in PBEsol, whose conduction band lies too low. So four distorted starting structures were relaxed again at a k-point where that band lies 1.20 eV higher. The lowest structure that kept those electrons localised was relaxed in r²SCAN at the usual k-point, and kept them there too.", "HSE06 often makes so wide a gap too narrow, by a few tenths of an eV or, in the widest, by over 2 eV, so levels may lie further from one edge or both than is given, and one just inside the true gap may be missed."], "on_the_method": {"known_error": "Twenty donors' levels were 0.13 eV from measured ones on average, but the eight deeper than 0.1 eV were 0.3 off and the worst 1.2."}}, "run_times": {"this_property": ["Our DFT code, r²SCAN single point (80 atoms, 3×3×3 k-mesh): 8 s on 16 vCPUs (AMD EPYC).", "Our DFT code, HSE06 single point (80 atoms, 2×2×2 k-mesh): 2.9 min on 16 vCPUs (AMD EPYC).", "Our DFT code, r²SCAN single point with band energies (80 atoms, 3×3×3 k-mesh, bands at 4 k-points): 12 s on 16 vCPUs (AMD EPYC).", "Our DFT code, r²SCAN DFPT Γ-point phonons, permittivity and Born charges with their ground state (80 atoms, 3×3×3 k-mesh, further k-points of its own for the field's response): 2.5 min on 16 vCPUs (AMD EPYC).", "pydefect, finite-size charge corrections, 14 runs: 2 to 3 s each on 4 vCPUs (AMD EPYC), summing to 36 s.", "Its runs, timed or not, include those on the perfect crystal, and the semilocal search for the defect's structures."]}}